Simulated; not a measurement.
{"formula": "MgCdO2", "space_group": "R3m", "property": "point defect", "of": {"defect": "Li on Mg's site"}, "method": {"name": "DD-RSH-CAM supercell at one k-point, with the atoms held where r²SCAN left them after a search in PBEsol, and corrected for its size", "program": "VASP 6.6.1, with our DFT code for the band gap and the permittivities, and pydefect 0.10.1 for the correction", "known_error": "Four deep acceptors' levels were 0.4 to 1.2 eV deeper than measured."}, "notes": ["Charges from +1 to −1 were calculated, in a supercell of 64 atoms whose images lie 9.6 Å apart. There, at one mean-value k-point, away from Γ, VASP relaxed ten defect structures with PBEsol, and then, with r²SCAN, the best at each charge that the defect held. A relaxation stops, often at its first step in the second functional, once it is predicted to gain under 4 meV more in the first or 8 meV in the second, and that gain is counted. One that runs out of steps may have up to 50 meV left. The size correction (after Kumagai and Oba) uses a static permittivity of 7.1 to 8.0 by axis.", "VASP then ran DD-RSH-CAM on four of the defect's structures and on the perfect cell, with the atoms held. Those are the states that were stable in r²SCAN or might become so, and the hybrid hasn't tested any other charge. The valence-band top is the perfect cell's highest level, moved by r²SCAN's step from its k-point to the true top, and the gap of 3.5 eV is DD-RSH-CAM's by our DFT code. DD-RSH-CAM's share of exact exchange falls from 100% at short range to 25% at long range, which is the inverse of the crystal's electronic permittivity, and is half way between at 0.4 Å.", "This Li has no valence electron left to give once the defect's charge is −1, so at +1 the further holes are on the host's atoms. Only the nearest neighbours are listed, so longer bonds may be left out.", "In our tests on nine oxides of Zn, Cd or main-group metals, DD-RSH-CAM's gap was always wider than the measured one, by 0.7 eV on average. So this gap may be too wide, and levels may lie nearer one edge or both than is given.", "The remaining notes are on the crystal's structure and ground state.", "The gap of an oxide of Zn, Cd, In or tetravalent Sn in r²SCAN is often half the real one."], "caution": "Some of these results are doubtful; see the notes after them.", "structure": {"cell": {"a": 3.37, "c": 17.02}, "sites": [["Mg", "3a", 0, 0, 0], ["Cd", "3a", 0, 0, 0.4965], ["O", "3a", 0, 0, 0.3676], ["O", "3a", 0, 0, 0.8858]], "relaxed_in": "r²SCAN", "starting_structure": "a calculated one from the Alexandria database"}, "values": {"host_band_gap_eV": 3.45, "stable_charges": [1, 0, -1], "further_charges_may_be_stable": true, "transition_levels": [{"charges": "+1/0", "above_valence_band_eV": 0.74, "below_conduction_band_eV": 2.71}, {"charges": "0/-1", "above_valence_band_eV": 1.77, "below_conduction_band_eV": 1.68}]}, "ground_state": {"method": "r²SCAN", "program": "our DFT code", "energy_above_hull_meV_per_atom": 153, "magnetic_order": "none"}, "notes_on_the_results": {"notes": ["As the Fermi level rises through the gap, the defect's charge goes from +1 to 0, then −1. (+1/0) lies 0.74 eV above the valence-band top and 2.71 eV below the conduction-band bottom. (0/−1) lies 1.77 eV above the valence-band top and 1.68 eV below the conduction-band bottom.", "Counting from the valence-band top, the study from r²SCAN's energies, in HSE06's gap of 2.2 eV, has (0/−1) at 0.78 eV. That puts (0/−1) 1.39 eV below HSE06's conduction-band bottom. That study's energy at a charge of 0 isn't plain r²SCAN's, whose self-interaction tends to spread a carrier. The trapped hole's energy is taken from its orbital, as calculated in the same structure without that carrier.", "At a charge of −1, it has 4 O at 1.92 to 2.15 Å, where Mg had 4 O at 1.94 to 2.03 Å. At a charge of 0, with one unpaired electron and 88% of the atoms' spin on one O, it has 3 O at 1.86 to 1.98 Å, where Mg had 4 O at 1.94 to 2.03 Å (of which 1 O is now 2.94 Å away), and lies 0.4 Å off the site. At a charge of +1, it has 3 O at 1.86 to 1.92 Å, where Mg had 4 O at 1.94 to 2.03 Å (of which 1 O is now 2.56 Å away), and lies 0.6 Å off the site, and one O atom has moved 1.5 Å off its site, and two O have formed a bond of 1.53 Å.", "At a charge of +1, DD-RSH-CAM leaves a force of 1.4 eV/Å, net of any in the perfect cell, on an atom, so that state might gain up to some tenths of an eV by relaxing. With self-interaction taken out, the study in r²SCAN traps a hole 0.78 eV from the valence-band top, at a charge of 0. Methods can differ by half an eV or more on such a carrier, even on one structure.", "No starting structure put a second hole into the first one's distortion, so a state with two may lie lower than any here, which would deepen its level or add one.", "The remaining notes are on the crystal's structure and ground state.", "Another structure of this formula, one from OQMD in space group R-3m, lies 95 meV per atom below the crystal."]}, "run_times": {"this_property": ["Our DFT code, r²SCAN DFPT permittivity and Born charges with their ground state (4 atoms, 500 k-points, further k-points of its own for the field's response): 63 s on 4 vCPUs (Intel Xeon).", "Our DFT code, RPA@r²SCAN dielectric matrix at one q-point with its ground state (4 atoms, 16 k-points, 501 empty bands, 150 eV screening cutoff): 8 s on 4 vCPUs (Intel Xeon).", "Our DFT code, DD-RSH-CAM single point (4 atoms, 256 k-points): 17 s on 16 vCPUs (Intel Xeon).", "Our DFT code, r²SCAN single point (4 atoms, 196 k-points): 5 s on 4 vCPUs (Intel Xeon).", "Our DFT code, HSE06 single point (4 atoms, 256 k-points): 11 s on 16 vCPUs (Intel Xeon).", "Our DFT code, r²SCAN single point with band energies (4 atoms, 432 k-points, bands at 4 k-points): 5 s on 4 vCPUs (Intel Xeon).", "Our DFT code, r²SCAN DFPT Γ-point phonons, permittivity and Born charges with their ground state (4 atoms, 500 k-points, further k-points of its own for the field's response): 18 s on 16 vCPUs (Intel Xeon).", "pydefect, finite-size charge corrections, 17 runs: 2 to 5 s each on 4 vCPUs, summing to 52 s.", "Its runs, timed or not, include those on the perfect crystal, and the semilocal search for the defect's structures."]}}